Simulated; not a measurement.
{"formula": "YSc2S2", "space_group": "R-3m", "property": "relaxed structure and formation energy", "method": {"name": "r²SCAN", "program": "dft", "known_error": "On compounds other than oxides and halides in our tests, it missed measured formation enthalpies by 0.06 eV per atom and volumes by 1.6% on average. Its competing phases and elements may have used any of our builds. Put on one zero, their energies agreed within 0.13 meV per atom in nine of ten, but about one magnetic run in fifty ended in another state."}, "notes": ["A learned potential took the relaxation's first steps, and DFT finished it. No distortion of lower symmetry was looked for, except any that an order of spins or orbitals brings, so the crystal may be unstable against one.", "The hull is built from a list of measured and predicted phases of these elements, in the same method. Most of those were relaxed by a learned potential and then loosely by DFT, which in a few left the potential's cell as it was.", "In our tests the cohesive energies of 22 transition metals missed by 0.4 eV per atom on average, and a compound carries its elements' errors in proportion.", "The states at the Fermi level are averaged over about 0.1 eV.", "The formation energy is relative to hcp Y (ferromagnetic in r²SCAN, unlike the real metal; the moments lower that metal by about 40 meV per Y atom), hcp Sc (ferromagnetic in r²SCAN, unlike the real metal; the moments lower that metal by about 40 meV per Sc atom) and orthorhombic S₈.", "Our list of phases has no other structure of this formula, so none was compared."], "caution": "Some of these results are doubtful; see the notes after them.", "structure": {"cell": {"a": 3.683, "c": 26.965}, "sites": [["Y", "3a", 0, 0, 0], ["Sc", "6c", 0, 0, 0.2145], ["S", "6c", 0, 0, 0.3967]], "relaxed_in": "r²SCAN", "before_relaxation": {"source": "a calculated one from the Alexandria database", "space_group": "R-3m", "cell": {"a": 3.694, "c": 26.92}, "sites": [["Y", "3a", 0, 0, 0], ["Sc", "6c", 0, 0, 0.2145], ["S", "6c", 0, 0, 0.3971]]}}, "values": {"formation_energy_eV_per_atom": -1.716, "energy_above_hull_meV_per_atom": 38, "cohesive_energy_eV_per_atom": 5.33, "band_gap_eV": 0.0, "states_at_fermi_level_per_eV_per_atom": 0.78, "unenhanced_sommerfeld_coefficient_mJ_per_K2_per_mol_of_atoms": 1.85, "density_g_per_cm3": 3.82, "volume_Å3_per_atom": 21.12, "magnetic_order": "ferromagnetic", "kind_of_order_is_decided_in_this_method": false, "net_moment_μB_per_formula_unit": 0.76, "dimensions_of_bonding": 3, "is_polar": false, "nearest_neighbours_Å": {"Sc–S": 2.6, "Y–S": 2.73}, "neighbours": {"Y": "6 S at 2.73 Å and 6 Y at 3.68 Å [YS₆ octahedron, angles 85 to 95°]", "Sc": "3 S at 2.60 Å and 9 Sc (3 at 3.34 and 6 at 3.68 Å)", "S": "3 Sc at 2.60 Å and 3 Y at 2.73 Å"}, "shortest_distances_of_other_pairs_Å": {"Y–Sc": 3.84}, "lowest_mixture_of_other_formulas": [{"formula": "ScS", "space_group": "P6_3/mmc", "share_of_atoms": 0.4, "formation_energy_eV_per_atom": -2.123, "structure_is_by_analogy": true}, {"formula": "YS", "space_group": "Fm-3m", "share_of_atoms": 0.4, "formation_energy_eV_per_atom": -2.264, "structure_is_from": "the Materials Project"}, {"formula": "Sc", "share_of_atoms": 0.2}], "energy_above_that_mixture_meV_per_atom": 38}, "notes_on_the_results": {"notes": ["Through its 6 S, Y shares edges with 6 Y and 6 Sc, and corners with 6 Sc. Through its 3 S, Sc shares edges with 3 Y, and corners with 3 Y and 6 Sc (Sc–S–Sc 90°).", "The magnetic order is undecided, since the lowest states are too close to rank with confidence. DFT often gives a metal weak moments that the real one lacks, so this one's may not be real."]}, "run_times": {"relaxation_and_ground_state": ["The learned potential PET-MAD, first guess at the structure, which DFT may not use (5 atoms): 12 s on 4 vCPUs (AMD EPYC).", "r²SCAN single point, 10 runs: from 5 s (5 atoms, 432 k-points, light settings) to 26 s (5 atoms, 1,024 k-points, spin-polarised) on 4 vCPUs (AMD EPYC), summing to 1.9 min.", "r²SCAN single point, 2 runs (10 atoms, 196 k-points, spin-polarised, light settings): 7 to 9 s each on 16 vCPUs (AMD EPYC).", "r²SCAN relaxation, 3 runs (5 atoms): from 7 s (1,024 k-points, 3 steps) to 17 s (1,024 k-points, spin-polarised, 4 steps) on 16 vCPUs (AMD EPYC), summing to 36 s.", "r²SCAN single point with band energies (5 atoms, 1,024 k-points, bands at 267 k-points, spin-polarised): 15 s on 16 vCPUs (AMD EPYC).", "Together these used 26 vCPU-minutes."]}}